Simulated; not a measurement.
{"material": "Ruddlesden–Popper Sr₃Ti₂O₇ with 1 Ca for Sr in 2 formula units, stress-free", "wanted": "its permittivity, soft modes and gap, as a capacitor's dielectric", "series": ["Ruddlesden–Popper Sr₃Ti₂O₇ with 1 M for Sr in 2 formula units, stress-free: M changes", "Ruddlesden–Popper Sr₃Ti₂O₇ with n times 1 Ca for Sr, in the lowest arrangement found, stress-free: the share changes"], "method": "Plane-wave PAW DFT in VASP 6.6.1 (a patched build, r10), at 0 K and without spin, in a neutral periodic cell, Sr₅CaTi₄O₁₄. It has a cutoff of 600 eV, mostly the GW potentials, a correction for Pulay stress, and 16 k-points, moved a quarter of a step off Γ. The learned potential PET-MAD relaxed all 2 distinct arrangements of the added and missing atoms. It then searched for distortions from 35 shaken starts, and PBEsol relaxed its lowest minimum. Each functional relaxed the atoms and the lattice itself, and went on downhill wherever a vibration at Γ was unstable, alone or with a strain, whose stiffness was taken from the learned potential. So only distortions with this cell's period were tried. Force constants are by central differences: along all 69 directions in PBEsol, and along the soft and polar ones (19 in r²SCAN+rVV10 and 18 in the LDA) in the others, with PBEsol's between the rest. Optical permittivities and Born charges are by perturbation theory, which VASP doesn't have for meta-GGAs. So each permittivity that is labelled r²SCAN+rVV10 has that functional's structure and forces, but PBEsol's optical part and Born charges on that structure. For fields of 1 MV/cm, the atoms are relaxed at fixed strain under the field's forces on their zero-field Born charges, with the symmetry that the field leaves. Gaps are on a finer mesh through Γ. A hybrid's is for the r²SCAN+rVV10 structure, as PBEsol's gap there plus the hybrid's change from it on a coarse mesh. The dielectric-dependent hybrid is PBE0 with its share of exact exchange set to 1 over PBEsol's mean optical permittivity there.", "definitions": "Permittivities are relative and at fixed strain, for one domain with classical ions at 0 K, and have no part from moving walls, hopping defects or carriers. a, b and c are the conventional axes of the ideal Ruddlesden–Popper structure, as this cell deforms them. Where it shears them, values along a, b and c are along the three perpendicular directions that lie nearest to them. A mean is a third of the trace. A numerical range is for every force constant being 0.1 eV/Å² stiffer or softer, and a permittivity is given as over a value where a direction that carries a dipole is too flat to resolve. The permittivity between two fields is the change in electric displacement over the change in field, each applied to the relaxed cell. An axis's soft mode is the lowest transverse vibration that gives at least a tenth of the ions' permittivity along it, or else the one that gives most. Where several give about a tenth, a slight change in the forces can change which that is. A negative frequency is an imaginary one. A polar distortion is one that allows a polarisation which the ions on their ideal sites wouldn't, and may be only a dopant's off-centring. Shifts are from the nearest ideal sites, less the anions' mean shift. Their polarisation has no part from the electrons, and includes that of the atoms that move around a dopant or vacancy, which isn't ferroelectricity. Space groups hold within 0.012 Å, and coordinations are Hoppe's effective ones. A cell's framework is the bonds of the cations on Ti's sites, up to 1.3 times each one's mean length. The cell counts as its phase while it keeps most of the ideal framework's bonds, gains few others, and keeps roughly its shape, so it may be tilted, distorted, or rebuilt around a dopant.", "known_errors": ["Against measurements, where the first method is judged by marks that were set beforehand. In these checks alone, a cell with any polar distortion counts as having a 1/ε of 0, since none of the measured crystals is ferroelectric.", "1/ε of titanates and KTaO₃ at room temperature, in r²SCAN+rVV10, PBEsol and the LDA: 5 values are off by a mean 46%, 61% and 32%, or with signs −43%, −61% and −12% (mark 20%). That misses. Scored again afterwards, with each polar cell's own permittivity: 5 values are off by a mean 36%, 42% and 32%, or with signs −33%, −41% and −12%.", "1/ε of rutile, titanates and BaZrO₃ under 50 K, in r²SCAN+rVV10, PBEsol and the LDA: 6 values are off by a mean 32%, 49% and 31%, or with signs −27%, −49% and −2.7% (mark 20%). That misses.", "1/ε between undoped oxides or their axes, in r²SCAN+rVV10, PBEsol and the LDA: 20 changes are off by 23%, 24% and 26% of their mean size (mark 50%); the sign is right in 20, 20 and 20 of 20 (mark 80%). That passes. Scored again afterwards, with each polar cell's own permittivity: 20 changes are off by 24%, 26% and 26% of their mean size; the sign is right in 20, 19 and 20 of 20.", "1/ε with doping or alloying, in rutile, perovskites and MgO, where Al in rutile has only a sign, in r²SCAN+rVV10, PBEsol and the LDA: 7 changes are off by 132%, 122% and 136% of their mean size (mark 50%); the sign is right in 8, 5 and 7 of 10 (mark 80%). That misses. Scored again afterwards, with each polar cell's own permittivity: 7 changes are off by 62%, 72% and 63% of their mean size; the sign is right in 8, 6 and 7 of 10.", "Whether a crystal, alloy or strained film is ferroelectric when cold, in r²SCAN+rVV10, PBEsol and the LDA: it's right in 17, 15 and 17 of 19 (mark 80%). That passes.", "SrTiO₃'s permittivity between ±1 MV/cm at room temperature, from a fit that is probably extrapolated, and which of two directions in rutile a field lowers more, in r²SCAN+rVV10, PBEsol and the LDA: 1 value is off by 39%, 54% and 17%, or with signs 39%, 54% and 17% (mark 30%); the sign is right in 1, 1 and 1 of 1 (mark 100%). That misses.", "Undoped oxides' soft modes at room temperature, in r²SCAN+rVV10, PBEsol and the LDA: 11 values are off by a mean 17%, 27% and 15%, or with signs −14%, −27% and −9% (mark 15%). That misses.", "Undoped oxides' lattice constants at room temperature, in r²SCAN+rVV10, PBEsol and the LDA: 12 values are off by a mean 0.2%, 0.3% and 1.2%, or with signs −0.2%, −0.3% and −1.2% (mark 0.5%). That passes.", "Undoped oxides' optical permittivity, which for the first method is PBEsol's on its structure, in r²SCAN+rVV10, PBEsol and the LDA: 7 values are off by a mean 15%, 16% and 15%, or with signs 15%, 16% and 15% (mark 10%). That misses.", "Undoped oxides' gaps, mostly optical ones, in HSE06, the dielectric-dependent hybrid, r²SCAN+rVV10, PBEsol and the LDA: 18 values are off by a mean 8%, 6%, 29%, 42% and 40%, or with signs −2.6%, 3.0%, −29%, −42% and −40% (mark 10%); 11 changes are off by 38%, 20%, 38%, 48% and 43% of their mean size (mark 50%); the sign is right in 10, 11, 10, 9 and 10 of 11 (mark 80%). That passes.", "A ferroelectric cell's permittivity is that of one frozen domain. So a dopant or strain that makes it more polar can lower it here, and yet raise it at room temperature, by bringing the Curie point nearer. No such permittivity has a check against measurements.", "A finer k-mesh moved a soft mode's force constant by up to 0.1 eV/Å² in rutile, anatase and SrTiO₃, which is about 3% of a permittivity of 100, and 30% of one of 1,000. Equivalent axes can differ by as much. Four cases were repeated whole on finer meshes, which moved their gaps by under 1%.", "In the first 63 repeats in Quantum ESPRESSO, with other potentials, PBEsol's 1/ε differed by a median 3%. Soft crystals differed more: KTaO₃'s permittivity was about 330 here and 2,500 there, and BaO's 109 and 75.", "A doped cell is one arrangement, and not an average over them. So the arrangement, and the cell's shape, can decide the sign of a change, and of a trend with the share.", "The learned potential slightly favours polar forms. Of the first 135 cells that were searched again from another seed, two ended lower, by 1 and 4 meV per formula unit. "], "doubts": ["Some of these results are doubtful; see the notes after them."], "static_permittivity_along_a_b_c": {"r²SCAN+rVV10": [100, 134, 30.5], "PBEsol": [113, 175, 31.5], "LDA": [85.8, 112, 28.5]}, "mean_static_permittivity": {"r²SCAN+rVV10": 88.3, "PBEsol": 106, "LDA": 75.4}, "optical_permittivity_along_a_b_c": {"PBEsol on the r²SCAN+rVV10 structure": [5.53, 5.53, 5.27], "PBEsol": [5.52, 5.52, 5.26], "LDA": [5.56, 5.54, 5.29]}, "along b (the most polarisable axis in PBEsol)": {"static_permittivity's_numerical_range": {"r²SCAN+rVV10": [126, 144], "PBEsol": [160, 193], "LDA": [106, 119]}, "permittivity_between_fields_of_±1_MV_per_cm": {"r²SCAN+rVV10": 114, "PBEsol": 132, "LDA": 100}, "polarisation_gained_in_each_field_uC_per_cm2": {"r²SCAN+rVV10": [9.75, 10.17], "PBEsol": [10.62, 12.56], "LDA": [8.34, 9.28]}, "energy_stored_in_each_field_J_per_cm3": {"r²SCAN+rVV10": [4.48, 4.73], "PBEsol": [4.61, 5.5], "LDA": [3.87, 4.43]}}, "soft_mode_along_a_b_c_per_cm": {"r²SCAN+rVV10": [142, 107, 204], "PBEsol": [98, 95, 198], "LDA": [157, 108, 210]}, "its_share_of_the_ions'_permittivity": {"r²SCAN+rVV10": [0.55, 0.28, 0.25], "PBEsol": [0.11, 0.51, 0.3], "LDA": [0.14, 0.27, 0.3]}, "the_cell's_lowest_and_highest_optical_vibration_per_cm": {"PBEsol": [75, 810]}, "gap_eV": {"r²SCAN+rVV10": 2.39, "PBEsol": 2.01, "LDA": 2.01, "HSE06": 3.51, "dielectric-dependent hybrid": 3.65}, "dielectric-dependent_hybrid's_share_of_exact_exchange": 0.184, "space_group": {"r²SCAN+rVV10": "P1, with a polar distortion", "PBEsol": "P1, with a polar distortion", "LDA": "P1, with a polar distortion"}, "a_b_c_A": {"r²SCAN+rVV10": [3.886, 3.885, 20.106], "PBEsol": [3.884, 3.882, 20.025], "LDA": [3.847, 3.845, 19.832]}, "angles_deg": {"r²SCAN+rVV10": [90.0, 89.8, 89.9], "PBEsol": [90.0, 89.8, 89.9], "LDA": [90.0, 89.8, 89.9]}, "volume_per_formula_unit_A3": {"r²SCAN+rVV10": 151.74, "PBEsol": 150.98, "LDA": 146.67}, "mean_polar_shift_of_Ti_along_a_b_c_A": {"r²SCAN+rVV10": [-0.027, 0.001, -0.004], "PBEsol": [-0.032, 0.007, -0.003], "LDA": [-0.025, 0.005, -0.003]}, "polarisation_of_the_ions'_shifts_by_formal_charges_uC_per_cm2": {"r²SCAN+rVV10": 4.7, "PBEsol": 5.5, "LDA": 4.8}, "mean_angle_at_the_anions_that_join_octahedra_deg": {"r²SCAN+rVV10": 174.6, "PBEsol": 172.7, "LDA": 172.2}, "what_explains_them_in_r²SCAN+rVV10": {"by_element": {"Sr": {"mean_bond_A": 2.678, "shortest_bond_A": 2.421, "coordination": 9.7, "largest_shift_A": 0.05, "mean_PBEsol_born_charge_along_a_b_c_e": [2.44, 2.44, 2.65]}, "Ca": {"mean_bond_A": 2.532, "shortest_bond_A": 2.407, "coordination": 7.3, "largest_shift_A": 0.16, "mean_PBEsol_born_charge_along_a_b_c_e": [2.39, 2.34, 2.87]}, "Ti": {"mean_bond_A": 1.95, "shortest_bond_A": 1.908, "coordination": 6.0, "largest_shift_A": 0.08, "mean_PBEsol_born_charge_along_a_b_c_e": [7.01, 7.02, 5.84]}, "O": {"largest_shift_A": 0.23, "mean_PBEsol_born_charge_along_a_b_c_e": [-3.05, -3.05, -2.82]}}, "framework's_bonds": {"ideal": 24, "lost": 0, "new": 0}, "valence_edge": {"over_the_mean_potential_at_the_oxygen_cores_eV": 122.0, "elements'_shares": {"O": 0.97}}, "conduction_edge": {"over_the_mean_potential_at_the_oxygen_cores_eV": 124.39, "elements'_shares": {"Ti": 0.94}}}, "changes": {"from": "Ruddlesden–Popper Sr₃Ti₂O₇, stress-free", "1000 over the mean static permittivity": {"r²SCAN+rVV10": 1.4, "PBEsol": 2.2, "LDA": 2.1, "methods_agree_on_the_sign": "yes"}, "the permittivity between fields of ±1 MV/cm along the most polarisable axis": {"r²SCAN+rVV10": 1.0, "PBEsol": -4.0, "LDA": -6.0, "methods_agree_on_the_sign": "too close to tell"}, "the gap, in eV": {"r²SCAN+rVV10": 0.04, "PBEsol": 0.09, "LDA": 0.1, "HSE06": 0.04, "dielectric-dependent hybrid": 0.04, "methods_agree_on_the_sign": "yes"}}, "a_further_search": "A search three times as long as the first, from another seed, ended no more than 0.5 meV per formula unit lower in PBEsol.", "r²SCAN+rVV10_structure": {"cell_A": [[3.887, 3.886, 0.005], [3.884, -3.883, 0.005], [-1.957, -1.943, -10.056]], "fractional_positions": {"Sr": "0.1864 0.4991 0.3706; 0.0002 0.5013 0.9993; 0.3123 0.9987 0.6289; 0.5003 0.0000 0.0006; 0.8165 0.5011 0.6290", "Ca": "0.6641 0.9811 0.3659", "Ti": "0.4030 0.4995 0.8045; 0.0950 0.9965 0.1974; 0.9008 0.0015 0.8025; 0.5958 0.4956 0.1981", "O": "0.1565 0.2489 0.8098; 0.1554 0.7496 0.8131; 0.2951 0.5015 0.6121; 0.3357 0.2620 0.1911; 0.6523 0.2512 0.8001; 0.2295 0.9934 0.3885; 0.8135 0.9993 0.6046; 0.9856 0.0100 0.0000; 0.3539 0.7621 0.1843; 0.6519 0.7521 0.8034; 0.8593 0.7413 0.1971; 0.8385 0.2341 0.2094; 0.6799 0.5270 0.3887; 0.5185 0.4931 0.0008"}}, "notes_on_the_results": {"doubts": ["In r²SCAN+rVV10, PBEsol and the LDA the cell is polar, so its permittivity may be a frozen ferroelectric's, and far from that at room temperature."]}, "run_times": ["a search with the learned potential PET-MAD, 2 runs (24 atoms): 173 to 201 s each on 16 vCPUs (AMD EPYC).", "PBEsol relaxation in VASP, 5 runs (24 atoms): 270 to 516 s each on 16 vCPUs (AMD EPYC, Intel Xeon).", "PBEsol forces on displaced atoms in VASP, 12 runs (24 atoms): 718 to 1,408 s each on 16 vCPUs (AMD EPYC, Intel Xeon).", "r²SCAN+rVV10 relaxation in VASP, 2 runs (24 atoms): 1,022 to 1,202 s each on 16 vCPUs (AMD EPYC).", "PBEsol permittivity and Born charges by perturbation theory in VASP, 2 runs (24 atoms): 1,235 to 1,406 s each on 16 vCPUs (AMD EPYC).", "r²SCAN+rVV10 forces on displaced atoms in VASP, 11 runs (24 atoms): 558 to 1,063 s each on 16 vCPUs (AMD EPYC, Intel Xeon).", "r²SCAN+rVV10 relaxation under constant forces in VASP, 3 runs (24 atoms): 923 to 1,941 s each on 16 vCPUs (AMD EPYC, Intel Xeon).", "r²SCAN+rVV10 levels on a fine mesh in VASP (24 atoms): 365 s on 16 vCPUs (AMD EPYC).", "PBEsol relaxation under constant forces in VASP, 2 runs (24 atoms): 523 to 535 s each on 16 vCPUs (AMD EPYC).", "PBEsol levels on a fine mesh in VASP, 2 runs (24 atoms): 170 to 225 s each on 16 vCPUs (AMD EPYC).", "LDA relaxation in VASP (24 atoms): 418 s on 16 vCPUs (AMD EPYC).", "LDA forces on displaced atoms in VASP, 5 runs (24 atoms): 262 to 1,128 s each on 16 vCPUs (AMD EPYC, Intel Xeon).", "LDA permittivity and Born charges by perturbation theory in VASP (24 atoms): 1,298 s on 16 vCPUs (AMD EPYC).", "LDA relaxation under constant forces in VASP, 2 runs (24 atoms): 296 to 354 s each on 16 vCPUs (AMD EPYC).", "LDA levels on a fine mesh in VASP (24 atoms): 203 s on 16 vCPUs (AMD EPYC).", "HSE06 single point in VASP (24 atoms): 841 s on 32 vCPUs (AMD EPYC).", "dielectric-dependent hybrid single point in VASP (24 atoms): 626 s on 32 vCPUs (AMD EPYC)."]}